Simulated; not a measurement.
{"formula": "Rb2KIrF6", "space_group": "C2/m", "property": "spin–orbit splittings at the band edges", "method": {"name": "r²SCAN with spin–orbit coupling", "program": "dft", "known_error": "In our tests on 11 semiconductors with no atom heavier than tellurium, r²SCAN's split-off energies were typically 5% under the measured ones (in Carrier and Wei, arXiv:cond-mat/0403409), while its gaps are usually too narrow, and its spin splittings have had only one test against measurement (Sakano et al., arXiv:1205.3005)."}, "notes": ["The bands, and so the gap, were made self-consistent with spin–orbit coupling, with no atom moved.", "The crystal has an inversion, which with time reversal keeps every level twofold, so no band's spins are split.", "Coordinates of k are in the reciprocal axes of the conventional cell.", "The remaining notes are on the crystal's structure and ground state.", "In our tests on compounds of Rh, Ir, Pd, Pt or Au with oxygen or a halogen, the gap in r²SCAN was typically 30 to 50% narrower than HSE06's, which may itself be too wide.", "With spin–orbit coupling a gap in r²SCAN is usually too narrow, so it needn't be nearer the real one than the gap without."], "values": {"r²SCAN_gap_without_the_coupling_eV": 3.13, "r²SCAN_gap_with_the_coupling_eV": 2.81, "valence_top_at": "near k = (0, 0.67, 0)", "conduction_bottom_at": "zone-boundary point k = (0.5, 0.5, −0.5)", "valence_split_off_energy_eV": 0.76, "valence_spin_splitting_meV": 0, "valence_spin_splitting_coefficient_α_eV_Å": 0, "conduction_spin_splitting_meV": 0, "conduction_spin_splitting_coefficient_α_eV_Å": 0}, "structure": {"cell": {"a": 10.83, "b": 6.196, "c": 6.465, "beta": 124.76}, "sites": [["Rb", "4i", 0.2436, 0, 0.7399], ["K", "2a", 0, 0, 0], ["Ir", "2d", 0, 0.5, 0.5], ["F", "4i", 0.2801, 0, 0.2148], ["F", "8j", 0.0357, 0.2729, 0.3165]], "relaxed_in": "r²SCAN", "starting_structure": "a calculated one from the Open Quantum Materials Database"}, "ground_state": {"method": "r²SCAN", "program": "dft", "energy_above_hull_meV_per_atom": 0, "magnetic_order": "none"}, "notes_on_the_results": {"notes": ["Without the coupling, the valence edge at the zone-boundary point k = (0.5, 0.5, −0.5) has three levels within 137 meV. With it, the second pair of levels there lies 716 meV lower than the first, and the third 812 meV lower. That fits one threefold level which the crystal field has split, with a split-off energy of 757 meV, though the levels' orbitals weren't examined. The coupling has the reverse of its sign in p orbitals, so papers often give this energy a minus sign.", "Without the coupling, the conduction edge isn't a threefold level that lies clear of the other bands, so it gets no split-off energy.", "The remaining notes are on the crystal's structure and ground state.", "The crystal's relaxation began in space group P-1 with 10 atoms in the primitive cell, and ended within 0.03 Å of the higher symmetry of space group C2/m."]}, "run_times": {"this_property": ["r²SCAN+SOC single point with band energies (10 atoms, 60 k-points, with a search for the band edges over many further k-points): 9 s on 16 vCPUs (AMD EPYC)."]}}